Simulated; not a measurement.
{"property": "binding energies and charge levels of a defect pair", "host": "bixbyite In₂O₃", "formula": "In2O3", "space_group": "Ia-3", "defect": "Al on a site of In next to Zn on a site of In", "symbol": "Al_In–Zn_In", "method": "The defects' values and the gaps are calculated by DFT, and not measured. The main ones are the hybrid HSE06's, with PBE0's and r²SCAN's beside them where those were obtained. The program is the DFT code, a plane-wave PAW code, at 420 eV, with one mean-value k-point in each supercell. In every functional the cell is held at r²SCAN's lattice, and the host's sites and the distances between them are r²SCAN's. At each charge r²SCAN relaxed many starts in the small cell (sites, bonds made or broken, spins and random moves), and the best of those in the main cell. HSE06 then relaxed the best few at the charges that might be stable, with further starts where a carrier might settle on one atom. PBE0, whose gap is wider, relaxed HSE06's lowest states again. Charged cells have Kumagai and Oba's correction (Phys. Rev. B 89, 195205), by our own code, with the static permittivity. Band edges are the perfect crystal's in the same functional, a hybrid's from a coarse mesh plus r²SCAN's change to a fine one, and they aren't shifted to the measured gap. As a check of the size, r²SCAN's lowest structures were relaxed again in the large cell. There is no spin–orbit coupling, dispersion term or vibrational energy. Each run's spin is collinear and fixed. Open shells with no net spin were tried only on dangling bonds in a covalent crystal, or where some moments had turned over by themselves. Holes on separate anions were mostly tried only with parallel spins, so their net spin is undecided.", "known_error": "Against 60 measured levels of pairs, most of them in Si and none a deep one in an oxide, this method's HSE06 missed by 0.09 eV on average and by at most 0.42, so close levels or spins may be in the wrong order, and 14 of the 60 came out metastable or at or beyond a band's edge. Against 18 measured binding energies HSE06 missed by 0.21 eV on average and by at most 0.74, nearly always binding too strongly. Other functionals' values weren't checked against measurements. Levels in wide-gap oxides and nitrides are probably less sure, since they move with the share of exact exchange. The large cell moved about 95% of r²SCAN's levels and bindings by 0.09 eV or less, though it tends to move a layered host's further. Searching 61 defects again, with three times the random moves, found a lower state in HSE06 for 5 of them, by 0.2 to 0.5 eV, and at 7 of 183 stable charges.", "definitions": "The two parts are nearest neighbours of their kinds of site, and an interstitial lies beside its partner or on an atom beside it. A binding energy is the separate parts' energy less the pair's, so it's positive where they attract. At a fixed charge the parts share it in the cheapest way that their counted states allow, which may leave a hole (h⁺) or an electron (e⁻) to the crystal. At a given Fermi level each has its own stable charge, and electrons come and go at that level. A neutral defect is the lowest of its neutral state and its charged ones with their carriers given to the crystal, at the band's edge or self-trapped. Each charge has the lowest sites, shape and spin that were found for it, so a level may join states on unlike sites. Levels are thermodynamic. Stable charges, structures and unlabelled values are HSE06's. A level at or just beyond an edge is of a localised state, and may lie inside the real gap, above all where HSE06's is too narrow. Another functional's values are for the same charges, from its own valence band, and may lie outside its own gap. They're left out where no such state was obtained in it, or its lowest isn't counted. A state isn't counted if a carrier has over 30% of its weight spread on the far half of the atoms, so shallow, hydrogen-like levels are missing, and such a donor or acceptor shows as charged across the gap. Nor is one in which the host breaks down at an extreme charge, by joining its anions with more holes than the parts bring or by further atoms leaving their sites, though most that have a milder charge's shape do count, as do most pairs with v_O at +2. Such states weren't searched in full. A state's energy is its cell's less the perfect cell's, with its electrons exchanged at the valence band's top and no reservoir for its atoms. Its nearest atoms are in Å from its middle. An atom's moment is the spin in its share of the cell, which can be a neighbour's dangling bond's. A small v is a vacancy.", "notes_with_values_in_HSE06_unless_they_name_another_method": ["Some of these results are doubtful; see the notes after them."], "band_gap_eV": {"HSE06": 2.6, "PBE0": 3.3, "r2SCAN": 1.66}, "binding_energies": {"at_fixed_charge": [{"reaction": "Al_In(0) + Zn_In(+1) → Al_In–Zn_In(+1)", "binding_eV": {"HSE06": 0.34, "PBE0": 0.34, "r2SCAN": 0.15, "r2SCAN_in_the_large_cell": 0.17}}, {"reaction": "Al_In(0) + Zn_In(0) → Al_In–Zn_In(0)", "binding_eV": {"HSE06": 0.29, "PBE0": 0.3, "r2SCAN": 0.02, "r2SCAN_in_the_large_cell": 0.04}}, {"reaction": "Al_In(0) + Zn_In(-1) → Al_In–Zn_In(-1)", "binding_eV": {"HSE06": 0.01, "PBE0": 0.01, "r2SCAN": 0.0, "r2SCAN_in_the_large_cell": 0.01}}], "by_fermi_level_in_HSE06": [{"fermi_level": "the host's own trapped hole's", "reaction": "Al_In(+1) + Zn_In(+1) + e⁻ → Al_In–Zn_In(+1)", "doubt": "Undecided, since in HSE06 it would move by -0.3 eV with the rearranged states that aren't counted.", "binding_eV": {"HSE06": 0.04}}, {"fermi_level": "mid-gap", "reaction": "Al_In(0) + Zn_In(-1) → Al_In–Zn_In(-1)", "binding_eV": {"HSE06": 0.01}}, {"fermi_level": "the conduction band's bottom", "reaction": "Al_In(0) + Zn_In(-1) → Al_In–Zn_In(-1)", "binding_eV": {"HSE06": 0.01}}], "between_neutral_defects_in_HSE06": {"binding_eV": {"HSE06": 0.29}, "with_their_carriers_in_the_crystal": []}}, "stable_charges_in_HSE06": [1, 0, -1], "charge_transition_levels": [{"transition": "(+1/0)", "above_valence_band_eV": {"HSE06": 0.65, "PBE0": 1.03, "r2SCAN": 0.14, "r2SCAN_in_the_large_cell": 0.13}, "below_conduction_band_in_HSE06_eV": 1.96}, {"transition": "(0/-1)", "above_valence_band_eV": {"HSE06": 1.09, "PBE0": 1.48, "r2SCAN": 0.55, "r2SCAN_in_the_large_cell": 0.54}, "below_conduction_band_in_HSE06_eV": 1.51}], "parts_alone": {"Al_In": {"stable_charges_in_HSE06": [1, 0], "charge_transition_levels": [{"transition": "(+1/0)", "above_valence_band_eV": {"HSE06": 0.41, "PBE0": 0.79, "r2SCAN": -0.19, "r2SCAN_in_the_large_cell": -0.2}, "below_conduction_band_in_HSE06_eV": 2.19}]}, "Zn_In": {"stable_charges_in_HSE06": [1, 0, -1], "charge_transition_levels": [{"transition": "(+1/0)", "above_valence_band_eV": {"HSE06": 0.6, "PBE0": 0.99, "r2SCAN": 0.01, "r2SCAN_in_the_large_cell": 0.01}, "below_conduction_band_in_HSE06_eV": 2.0}, {"transition": "(0/-1)", "above_valence_band_eV": {"HSE06": 0.81, "PBE0": 1.18, "r2SCAN": 0.52, "r2SCAN_in_the_large_cell": 0.52}, "below_conduction_band_in_HSE06_eV": 1.79}]}}, "states": [{"method": "HSE06", "charge": 1, "stable_for_fermi_levels_eV": [0.0, 0.65], "net_spin_μB": 2, "structure": "One Al lies on a 6-fold site of In, with 6 O at 1.89 to 2.04 Å. One Zn lies 0.31 Å from a 6-fold site of In, with 4 O at 1.97 to 2.12 Å. Those two atoms are 3.86 Å apart. Its largest moments, in μB, are 0.85 on O, 0.82 on O and 0.16 on O.", "energy_eV": {"HSE06": 7345.824}, "of_which_Kumagai_Oba_correction_eV": -0.022, "nearest_atoms": ["Al -1.24 0.00 1.48", "Zn 1.24 0.00 -1.48", "O -2.48 -1.23 2.19", "O 0.09 1.07 0.63", "O -2.00 1.33 2.63", "O 0.10 -0.81 2.65", "O 2.65 1.02 -2.40", "O -2.30 0.88 0.05", "O 2.42 -0.92 -0.15", "O 0.29 -1.32 -2.71", "O -0.53 -1.41 0.18", "O -0.10 1.42 -2.33"], "next_state_found": {"method": "HSE06", "higher_by_eV": {"HSE06": 0.11}, "net_spin_μB": 2, "structure": "One Al lies 0.32 Å from a 6-fold site of In, with 5 O at 1.80 to 2.02 Å. One Zn lies on a 6-fold site of In, with 5 O at 2.03 to 2.17 Å. Those two atoms are 3.89 Å apart. Its largest moments, in μB, are 0.87 on O, 0.78 on O and 0.18 on O."}}, {"method": "HSE06", "charge": 0, "stable_for_fermi_levels_eV": [0.65, 1.09], "net_spin_μB": 1, "structure": "One Al lies on a 6-fold site of In, with 6 O at 1.91 to 2.03 Å. One Zn lies on a 6-fold site of In, with 5 O at 2.01 to 2.39 Å. Those two atoms are 3.60 Å apart. Its largest moments, in μB, are 0.81 on O and 0.10 on O.", "energy_eV": {"HSE06": 7346.472}, "of_which_Kumagai_Oba_correction_eV": 0, "nearest_atoms": ["Al -1.18 0.00 1.36", "Zn 1.18 0.00 -1.36", "O 0.12 1.10 0.49", "O -1.98 1.25 2.58", "O -2.44 -1.32 2.14", "O -0.49 -1.41 0.13", "O -2.44 0.76 0.01", "O 2.64 0.92 -2.39", "O 0.14 -0.90 2.61", "O 2.47 -1.01 -0.16", "O -0.12 1.33 -2.40", "O 0.30 -1.41 -2.71"], "next_state_found": {"method": "HSE06", "higher_by_eV": {"HSE06": 0.12}, "net_spin_μB": 1, "structure": "One Al lies on a 6-fold site of In, with 6 O at 1.91 to 2.04 Å. One Zn lies on a 6-fold site of In, with 6 O at 2.05 to 2.46 Å. Those two atoms are 4.07 Å apart. Its largest moments, in μB, are 0.72 on O and 0.19 on O."}}, {"method": "HSE06", "charge": -1, "stable_for_fermi_levels_eV": [1.09, 2.6], "net_spin_μB": 0, "structure": "One Al lies on a 6-fold site of In, with 6 O at 1.92 to 2.05 Å. One Zn lies on a 6-fold site of In, with 6 O at 2.07 to 2.36 Å. Those two atoms are 3.29 Å apart.", "energy_eV": {"HSE06": 7347.566}, "of_which_Kumagai_Oba_correction_eV": 0.307, "nearest_atoms": ["Al -1.07 0.00 1.25", "Zn 1.07 0.00 -1.25", "O 0.16 1.28 0.51", "O -0.30 -1.29 0.03", "O -2.40 0.81 -0.01", "O 0.16 -0.83 2.60", "O -1.95 1.30 2.57", "O -2.41 -1.28 2.12", "O 2.57 -0.95 -0.17", "O 2.63 0.96 -2.37", "O -0.12 1.39 -2.40", "O 0.31 -1.36 -2.79"], "next_state_found": {"method": "HSE06", "higher_by_eV": {"HSE06": 0.04}, "net_spin_μB": 0, "structure": "One Al lies on a 6-fold site of In, with 6 O at 1.95 to 2.03 Å. One Zn lies on a 6-fold site of In, with 6 O at 2.07 to 2.31 Å. Those two atoms are 3.73 Å apart."}}], "search": {"charges_tried": [-3, -2, -1, 0, 1, 2], "r2SCAN_relaxations_in_the_small_cell": 307, "r2SCAN_relaxations_in_the_main_cell": 35, "HSE06_relaxations": 31}, "host_crystal": {"lattice": "relaxed in r²SCAN", "primitive_cell_Å": ["5.0785 5.0785 5.0785", "5.0785 -5.0785 -5.0785", "-5.0785 5.0785 -5.0785"], "atoms_Å": ["In 0.0000 0.0000 0.0000", "In 0.0000 5.0785 0.0000", "In 0.0000 0.0000 -5.0785", "In 5.0785 0.0000 0.0000", "In -2.1945 5.0785 -2.5393", "In 7.2731 0.0000 -2.5393", "In 2.1945 0.0000 -2.5393", "In 2.8840 5.0785 -2.5393", "In 2.5393 2.8840 0.0000", "In 2.5393 2.1945 -5.0785", "In 7.6178 2.1945 0.0000", "In -2.5393 2.8840 -5.0785", "In 0.0000 2.5393 -7.2731", "In 5.0785 2.5393 2.1945", "In 5.0785 2.5393 -2.8840", "In 0.0000 2.5393 -2.1945", "O 0.9685 1.4232 -3.7361", "O 4.1100 3.6553 -1.3424", "O -0.9685 3.6553 -3.7361", "O 6.0471 1.4232 -1.3424", "O 0.9685 8.7339 -1.3424", "O 4.1100 -3.6553 -3.7361", "O -0.9685 6.5017 -1.3424", "O 6.0471 -1.4232 -3.7361", "O 1.3424 6.0471 -3.6553", "O 3.7361 -0.9685 -1.4232", "O 1.3424 4.1100 -1.4232", "O 3.7361 0.9685 -3.6553", "O 3.7361 6.0471 3.6553", "O 1.3424 -0.9685 -8.7339", "O 3.7361 4.1100 1.4232", "O 1.3424 0.9685 -6.5017", "O 1.4232 6.4210 0.9685", "O 3.6553 -1.3424 -6.0471", "O 3.6553 6.4210 -0.9685", "O 1.4232 -1.3424 -4.1100", "O 3.6553 3.7361 -4.1100", "O 1.4232 1.3424 -0.9685", "O 1.4232 3.7361 -6.0471", "O 3.6553 1.3424 0.9685"], "static_permittivity_in_r2SCAN_xx_yy_zz": [10.5, 10.5, 10.5], "supercells": {"small": {"atoms": 80, "nearest_image_Å": 10.2}, "main": {"atoms": 160, "nearest_image_Å": 14.4, "matrix": [[-1, 1, 0], [-1, -1, -2], [-1, -2, -1]], "k_point": [-0.02, 0.52, -0.25]}, "large": {"atoms": 320, "nearest_image_Å": 17.6}}}, "notes_on_the_results": {"notes_with_values_in_HSE06_unless_they_name_another_method": ["Al_In–Zn_In(+1) has a state in which atoms of the host have joined or left their sites to take the further holes, which isn't counted. It would lie under the less positive charges for a Fermi level below 1.24 eV. The state that is given lies 0.74 eV above it.", "Al_In–Zn_In(+2) has a state in which atoms of the host have joined or left their sites to take the further holes, which isn't counted. It would lie under the less positive charges for a Fermi level below 0.96 eV.", "Zn_In(+1) has a state in which atoms of the host have joined or left their sites to take the further holes, which isn't counted. It would lie under the less positive charges for a Fermi level below 1.16 eV. The state that is given lies 0.91 eV above it.", "Zn_In(+2) has a state in which atoms of the host have joined or left their sites to take the further holes, which isn't counted. It would lie under the less positive charges for a Fermi level below 1.01 eV.", "In HSE06 the host traps a hole by itself, 0.11 eV from the band's edge, so a further one that a defect holds no more than 0.05 eV deeper isn't counted."]}, "run_times": ["search of many r²SCAN relaxations, four at a time, in the small cell, 8 runs (80 atoms): 584 to 2,288 s each on 16 vCPUs (AMD EPYC).", "r²SCAN relaxation, in the main cell, 36 runs: 64 to 503 s each on 8 vCPUs (AMD EPYC).", "HSE06 band edges, in the primitive cell (40 atoms): 15 s on 32 vCPUs (AMD EPYC).", "r²SCAN band edges, in the primitive cell, 2 runs (40 atoms): 7 to 12 s each on 32 vCPUs (AMD EPYC).", "HSE06 relaxation, in the main cell, 32 runs: 6 to 36 s each on one H100.", "r²SCAN relaxation, in the large cell: 54 s on 32 vCPUs (AMD EPYC).", "r²SCAN relaxation, in the large cell, 4 runs: 6 to 13 s each on one H100.", "PBE0 relaxation, in the main cell, 5 runs: 6 to 12 s each on one H100.", "PBE0 band edges, in the primitive cell (40 atoms): 12 s on 32 vCPUs (AMD EPYC)."]}